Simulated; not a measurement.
{"material": "amorphous SiO₂/largely crystalline HfO₂ with an oxide layer of Sm, at 3.6×10¹⁴ cations/cm²", "family": "thinner and thicker dipole layers between amorphous silica and largely crystalline hafnia", "design": {"dopant": "Sm", "codopant": null, "share": 50, "cations": 4}, "added_cations_1e14_per_cm2": {"Sm": 3.63}, "method": "Learned potentials made this structure. NEP89 quenched the two films, and PET-MAD relaxed them, and then, with every mass set to 25 u, melted the middle of the stack at 5000 K, held it at 3200 K for 4.5 ps, cooled it to 1400 K in 9 ps and then to 100 K, and relaxed it. r²SCAN in our DFT code at 500 eV (PAW, Γ point, dipole correction) then relaxed it for up to 12 steps, towards 0.12 eV/Å. Atoms tagged 0 stayed where the potentials put them, and those tagged 2 moved as one body. The undoped stacks' and crystalline oxides' values were calculated beforehand in our DFT code, with the same PAW files. A threshold shift is the vacuum step of a blank, which is the same stack with a layer of HfO₂, less this stack's. The learned potential is poor for open 4f shells, so it melted Y in place of Sm, and only the DFT relaxation tells the two apart. There Sm is trivalent, with its 4f electrons held in the core, so their levels are left out of the gap. The blank's layer has as many cations as this one. What HSE06 adds to the blank is taken from a blank with eight. No cell was tested for whether bonds still join the silica to the hafnia.", "check_against_measurements": "At this dose the method failed its check. With La, Al and Y, mean shifts from the blank were 0.165 V off, where predicting no shift gives 0.166, though the three came out in the measured order. From the stack with no layer, which wasn't the check's zero, they were 0.05 V off. The measured values were interpolated or scaled from other doses, and the other elements and quantities are unchecked at this one. No measured shift was compared for Sm.", "limits": "There is no silicon channel, gate metal or fixed charge, and the layer was put at the interface by hand. The potentials have no explicit long-range electrostatics. PET-MAD's energies favour large dipoles more than r²SCAN's do, so it probably exaggerates differences between layers. The slab's free faces can set its gap. The melt's height is fixed by an assumed volume for each oxide, which the added thickness mostly repeats.", "note": "This is one small glass. Its step scatters from glass to glass by 0.6 to 1.2 V, depending on the layer, so only the mean of many is a prediction. A state's shares are as our DFT code divides it among the atoms, and another division would give other shares.", "caution": "Some of these results are doubtful; see the notes after them.", "zero_of_the_shifts": "The blank only adds HfO₂ to HfO₂, which should shift nothing, yet its vacuum step lies 0.21 ± 0.05 V from that of the stack with no layer, for an unknown cause. So the zero of these shifts is unsure by about that much, and those from the blank were mostly more negative than the measured ones.", "threshold_shift_of_all_cells_V": {"mean": -0.344, "standard_error": 0.074, "cells": 128, "mean_from_the_stack_with_no_layer": -0.13}, "r2SCAN": {"vacuum_step_hafnia_less_silica_eV": -0.8, "slab_gap_eV": 3.892, "highest_filled_state_shares": {"O": 0.96, "Si": 0.03, "Hf": 0.0, "Sm": 0.01}, "lowest_empty_state_shares": {"O": 0.63, "Si": 0.13, "Hf": 0.07, "Sm": 0.17}, "threshold_shift_V": -1.083, "largest_force_left_eV_per_angstrom": 0.106, "dopants": {"Sm": {"effective_coordination_number": 4.37, "oxygen_bond_angstrom": 2.287, "share_of_its_oxygens_on_Si": 0.53, "share_of_its_oxygens_on_Hf": 0.59}}, "Si_O_Si_bridges": 44, "oxygens_on_one_Si": 8, "O_O_bonds": 0}, "structure_from_the_learned_potentials": {"cell_angstrom": [10.5, 10.5, 28.0], "elements": "O O Si O O O O Si O O O Si O O O Si O Si Si O O O O O O O Si O Si Si O O O Si O O Si O Si O Si O O O O Si O O Si O Si O O O O Si O O Si O O Si Si O O Si Si O Si Si O O O Hf O Hf O Hf Hf Hf Hf Hf O O O O O Hf O O O O O O O Hf O Hf O Hf O Hf O O Hf O Hf O Hf O O O Hf O O O O Hf O O O O O Hf O Hf Hf O O O Hf O Hf O O O O Hf O Hf O O O O Sm O O O Sm O O Sm Sm O", "tags": "0111011001111001111101001101100101010000011001100000110001111011000011011112221212222212111212112221222111221211112221221212112112111111222221211111111111", "positions_angstrom": [[8.967, 6.445, 8.371], [2.092, 9.659, 16.893], [1.136, 3.04, 12.002], [4.877, 6.725, 10.008], [9.405, 0.626, 8.257], [9.16, 4.916, 10.449], [0.764, 1.514, 12.574], [9.169, 3.607, 6.502], [5.308, 5.463, 5.543], [3.347, 5.422, 11.89], [6.03, 1.199, 11.597], [4.0, 6.817, 11.361], [2.633, 7.651, 11.238], [7.286, 8.563, 8.134], [1.901, 3.538, 7.784], [10.29, 0.145, 12.129], [6.398, 2.726, 9.837], [2.014, 4.303, 9.185], [8.902, 10.427, 9.56], [2.808, 9.842, 10.022], [4.008, 9.13, 7.623], [3.602, 4.675, 9.308], [6.119, 5.39, 7.976], [0.86, 5.498, 9.044], [2.154, 4.528, 16.982], [4.087, 2.757, 15.333], [3.455, 10.267, 8.619], [7.826, 3.405, 12.091], [4.561, 8.709, 13.578], [6.698, 5.622, 6.424], [3.082, 10.198, 5.461], [9.197, 9.938, 13.024], [2.336, 0.606, 7.795], [5.208, 3.98, 15.344], [7.866, 4.524, 6.077], [10.44, 4.006, 12.467], [9.377, 0.523, 6.63], [7.292, 7.122, 6.068], [1.704, 3.716, 6.181], [3.676, 7.601, 5.328], [1.979, 0.696, 6.2], [9.61, 0.715, 10.778], [5.612, 7.218, 16.97], [3.804, 6.419, 7.508], [4.608, 0.813, 9.142], [3.913, 4.224, 12.767], [5.218, 3.576, 12.169], [8.884, 2.026, 6.177], [8.414, 7.812, 9.045], [9.402, 3.874, 8.087], [4.685, 5.792, 8.699], [0.396, 0.261, 6.052], [1.591, 3.325, 10.468], [0.972, 9.571, 11.873], [2.661, 4.949, 5.618], [9.754, 5.168, 8.992], [0.123, 4.007, 5.819], [8.61, 5.845, 12.947], [6.462, 2.791, 11.492], [7.276, 0.142, 9.608], [7.824, 7.676, 10.575], [7.172, 8.71, 6.5], [8.961, 4.601, 12.0], [4.375, 4.905, 14.196], [8.358, 9.813, 6.131], [4.127, 9.036, 6.007], [3.829, 6.07, 5.925], [2.122, 2.226, 5.624], [2.472, 9.239, 11.469], [6.021, 1.097, 9.926], [5.762, 9.239, 5.834], [9.554, 8.953, 9.314], [4.943, 4.714, 16.789], [7.516, 3.017, 17.262], [0.389, 1.56, 18.689], [3.883, 9.278, 21.138], [0.381, 5.396, 22.617], [2.13, 1.441, 22.241], [3.999, 8.442, 17.244], [7.378, 4.034, 21.148], [5.598, 5.832, 18.518], [2.131, 6.693, 22.246], [9.121, 5.444, 20.666], [7.383, 7.841, 22.672], [9.119, 0.193, 20.654], [0.381, 7.839, 22.668], [3.868, 9.539, 18.954], [0.38, 4.03, 21.143], [7.401, 9.551, 18.92], [2.324, 7.175, 17.042], [7.486, 1.563, 18.763], [5.634, 8.163, 20.857], [9.137, 7.102, 17.076], [2.13, 5.443, 20.662], [0.364, 4.317, 18.964], [0.394, 8.267, 17.18], [7.378, 2.588, 22.67], [7.38, 9.28, 21.138], [9.127, 2.917, 20.854], [9.134, 5.739, 18.582], [9.13, 8.163, 20.854], [0.38, 9.278, 21.139], [7.375, 0.146, 22.612], [0.7, 3.101, 15.204], [7.387, 8.31, 17.046], [0.419, 9.506, 18.963], [9.126, 1.443, 22.24], [5.629, 2.917, 20.856], [2.08, 0.382, 18.532], [5.632, 5.445, 20.664], [3.817, 1.514, 18.856], [5.973, 9.392, 13.676], [0.348, 3.086, 17.208], [5.65, 9.754, 16.976], [3.882, 0.144, 22.611], [2.132, 2.914, 20.851], [0.381, 2.587, 22.663], [9.163, 0.396, 18.485], [5.628, 0.194, 20.652], [3.881, 7.838, 22.668], [0.494, 7.034, 15.226], [2.131, 8.164, 20.854], [7.315, 4.315, 18.839], [5.632, 6.692, 22.25], [7.357, 6.85, 18.686], [3.77, 3.005, 17.512], [5.628, 1.439, 22.241], [9.158, 4.49, 16.916], [3.925, 6.905, 18.826], [0.372, 0.146, 22.61], [5.707, 0.507, 18.559], [9.24, 9.575, 16.952], [2.174, 5.767, 18.607], [7.724, 7.677, 15.055], [0.432, 6.854, 18.698], [9.149, 1.912, 16.931], [7.377, 5.397, 22.628], [9.129, 6.694, 22.25], [3.877, 2.586, 22.67], [3.881, 4.03, 21.144], [2.128, 0.191, 20.658], [3.861, 4.331, 19.053], [3.88, 5.396, 22.62], [3.772, 8.101, 14.896], [7.67, 8.308, 12.799], [3.446, 9.654, 12.725], [2.139, 1.851, 16.962], [4.924, 7.431, 12.531], [9.059, 6.002, 15.119], [5.648, 2.19, 17.294], [2.566, 3.251, 12.918], [2.426, 6.203, 15.198], [2.138, 1.759, 14.756], [6.79, 3.744, 15.313]]}, "structure_after_r2SCAN": {"cell_angstrom": [10.5, 10.5, 28.0], "elements": "O O Si O O O O Si O O O Si O O O Si O Si Si O O O O O O O Si O Si Si O O O Si O O Si O Si O Si O O O O Si O O Si O Si O O O O Si O O Si O O Si Si O O Si Si O Si Si O O O Hf O Hf O Hf Hf Hf Hf Hf O O O O O Hf O O O O O O O Hf O Hf O Hf O Hf O O Hf O Hf O Hf O O O Hf O O O O Hf O O O O O Hf O Hf Hf O O O Hf O Hf O O O O Hf O Hf O O O O Sm O O O Sm O O Sm Sm O", "tags": "0111011001111001111101001101100101010000011001100000110001111011000011011112221212222212111212112221222111221211112221221212112112111111222221211111111111", "positions_angstrom": [[8.967, 6.445, 8.371], [2.199, 9.322, 16.794], [1.202, 2.99, 11.983], [4.886, 6.704, 10.012], [9.405, 0.626, 8.257], [9.182, 4.843, 10.426], [0.838, 1.452, 12.458], [9.169, 3.607, 6.502], [5.308, 5.463, 5.543], [3.354, 5.426, 11.985], [6.011, 1.208, 11.538], [4.001, 6.788, 11.359], [2.63, 7.605, 11.2], [7.286, 8.563, 8.134], [1.901, 3.538, 7.784], [10.303, 0.12, 12.116], [6.533, 2.64, 9.715], [2.01, 4.307, 9.181], [8.899, 10.396, 9.544], [2.848, 9.821, 10.036], [4.008, 9.13, 7.623], [3.596, 4.685, 9.314], [6.119, 5.39, 7.976], [0.86, 5.498, 9.044], [2.299, 4.188, 16.872], [4.279, 2.48, 15.182], [3.455, 10.267, 8.619], [7.901, 3.272, 12.034], [4.551, 8.634, 13.591], [6.698, 5.622, 6.424], [3.082, 10.198, 5.461], [9.269, 9.964, 13.106], [2.336, 0.606, 7.795], [5.387, 3.706, 15.233], [7.866, 4.524, 6.077], [10.496, 3.952, 12.47], [9.377, 0.523, 6.63], [7.292, 7.122, 6.068], [1.704, 3.716, 6.181], [3.676, 7.601, 5.328], [1.979, 0.696, 6.2], [9.559, 0.663, 10.792], [5.733, 6.88, 16.887], [3.804, 6.419, 7.508], [4.608, 0.813, 9.142], [4.019, 4.138, 12.659], [5.278, 3.66, 11.84], [8.884, 2.026, 6.177], [8.414, 7.812, 9.045], [9.402, 3.874, 8.087], [4.685, 5.792, 8.699], [0.396, 0.261, 6.052], [1.602, 3.316, 10.443], [0.936, 9.507, 11.797], [2.661, 4.949, 5.618], [9.754, 5.168, 8.992], [0.123, 4.007, 5.819], [8.568, 5.739, 12.848], [6.535, 2.764, 11.362], [7.27, 0.06, 9.599], [7.839, 7.664, 10.557], [7.172, 8.71, 6.5], [9.002, 4.497, 11.959], [4.602, 4.67, 14.097], [8.358, 9.813, 6.131], [4.127, 9.036, 6.007], [3.829, 6.07, 5.925], [2.122, 2.226, 5.624], [2.45, 9.186, 11.456], [6.044, 1.054, 9.873], [5.762, 9.239, 5.834], [9.571, 8.937, 9.278], [5.096, 4.384, 16.692], [7.671, 2.67, 17.161], [0.542, 1.23, 18.57], [4.02, 8.922, 21.029], [0.518, 5.04, 22.509], [2.267, 1.085, 22.132], [4.112, 8.097, 17.159], [7.515, 3.678, 21.039], [5.716, 5.492, 18.434], [2.268, 6.337, 22.137], [9.258, 5.088, 20.557], [7.52, 7.485, 22.564], [9.256, -0.163, 20.546], [0.518, 7.483, 22.56], [3.985, 9.207, 18.852], [0.517, 3.674, 21.034], [7.538, 9.222, 18.824], [2.438, 6.83, 16.947], [7.632, 1.229, 18.655], [5.77, 7.807, 20.748], [9.209, 6.782, 17.017], [2.266, 5.087, 20.554], [0.521, 3.973, 18.854], [0.498, 7.926, 17.072], [7.515, 2.232, 22.562], [7.517, 8.924, 21.029], [9.264, 2.561, 20.745], [9.253, 5.397, 18.497], [9.267, 7.807, 20.745], [0.516, 8.922, 21.03], [7.512, -0.21, 22.503], [0.869, 2.783, 15.088], [7.481, 8.001, 17.033], [0.549, 9.172, 18.862], [9.263, 1.087, 22.131], [5.766, 2.561, 20.748], [2.225, 0.041, 18.427], [5.769, 5.089, 20.555], [3.967, 1.192, 18.752], [5.915, 9.399, 13.716], [0.501, 2.744, 17.088], [5.761, 9.422, 16.902], [4.019, -0.212, 22.502], [2.269, 2.558, 20.742], [0.518, 2.231, 22.554], [9.318, 0.066, 18.376], [5.765, -0.162, 20.544], [4.018, 7.482, 22.559], [0.536, 6.743, 15.167], [2.268, 7.808, 20.745], [7.45, 3.966, 18.732], [5.769, 6.336, 22.142], [7.465, 6.508, 18.643], [3.93, 2.671, 17.395], [5.765, 1.083, 22.132], [9.306, 4.136, 16.849], [4.042, 6.564, 18.734], [0.509, -0.21, 22.502], [5.837, 0.188, 18.46], [9.371, 9.248, 16.852], [2.295, 5.421, 18.506], [7.769, 7.477, 15.015], [0.549, 6.508, 18.583], [9.298, 1.564, 16.814], [7.514, 5.041, 22.519], [9.266, 6.338, 22.141], [4.014, 2.23, 22.561], [4.018, 3.674, 21.036], [2.264, -0.165, 20.549], [4.0, 3.984, 18.941], [4.017, 5.04, 22.511], [3.836, 7.892, 14.862], [7.695, 8.281, 12.848], [3.363, 9.573, 12.783], [2.312, 1.514, 16.851], [4.948, 7.442, 12.479], [9.042, 5.661, 15.037], [5.798, 1.844, 17.164], [2.676, 3.162, 12.83], [2.487, 5.837, 15.057], [2.349, 1.367, 14.595], [6.978, 3.509, 15.213]]}, "notes_on_the_results": {"known_limit": "Where our DFT code holds a lanthanide's 4f shell in the core, it uses pslibrary's PAW files with an added f projector. That projector was set by agreement with VASP, so a repeat in VASP isn't wholly independent. "}, "run_times": ["melt and quench of 2 cells with the learned potential PET-MAD, 64 runs (154 atoms): 2,962 to 6,970 s each on 4 vCPUs (AMD EPYC).", "r²SCAN relaxation in our DFT code, 128 runs (154 atoms): 125 to 928 s each on 16 vCPUs (AMD EPYC, Intel Xeon).", "HSE06 single point in our DFT code, 4 runs (154 atoms): 391 to 704 s each on 16 vCPUs (AMD EPYC, Intel Xeon)."]}